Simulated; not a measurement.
{"series": "Ne through sheets with O in place of one chalcogen of the upper face", "what_changes": "the sheet", "about": "These values are gathered from the members' own records, and the series may have further members that aren't given here. A pair of members is compared in the methods that have both. The methods disagree on it if two put it in opposite orders, each by more than any stated margin, and it's otherwise too close to tell if one is within that margin. Signs are counted likewise. A percentage is null where the mean size is within the margin. Agreement between methods doesn't show that they're right.", "quantities": [{"quantity": "the lowest unbonded minimum that was found at the opening before any hump of the way through, from above, over the free gas and the empty sheet (negative where it binds), in eV", "methods_and_checks": ["Plane-wave PAW DFT in VASP 6.6.1, on a neutral, free-standing sheet. r²SCAN+rVV10 (in TaS₂ and NbS₂, rev-vdW-DF2) relaxed the minima and paths, which the learned potential PET-MAD-S 1.6 proposed, and the other functionals are single points at its structures. Energies are static, with no zero-point terms. This kind missed four of its five marks against measurements, in r²SCAN+rVV10, one of them only for want of two rates. The barriers out of bilayer silica's cage for Ar, Kr and Xe are 1% under, 11% over and 22% over those that we infer from release temperatures on Ru (Zhong et al., Adv. Funct. Mater. 29, 1806583), so their rise from Ar to Xe is 57% too steep. Ten wells on graphene are 19% deeper in all than values scaled from graphite's, and neon's twice as deep. Three wells' heights are within 4%. Of twelve measured limits on rates through perfect sheets, ten are met, and for two we have no rate. We found no measured barrier for a known vacancy, boundary or hole, so those are unchecked. The search can miss a lower path or minimum. Eight random cases were searched again, harder and from another seed: seven gave the same within 2 meV, and one a top 16% higher. In cells 1.8 times as large, three cases on graphene and h-BN had tops and wells within 7%. The other functionals are at the main one's lattice constant, so part of their spread is strain. In graphene and h-BN, RPBE gains about 0.8 eV for each Å by which the sheet's bonds lengthen in all, which can be most of a low barrier, and rev-vdW-DF2 a third of that. On the chalcogenides that turns the relaxations' noise into up to 0.01 eV, or all of helium's well. "], "members": [{"member": "monolayer 1H-MoSe₂", "r²SCAN+rVV10": -0.085, "HSE06+D3(BJ)": -0.061, "rev-vdW-DF2": -0.063, "RPBE+D3(0)": -0.058}, {"member": "monolayer 1H-MoS₂", "r²SCAN+rVV10": -0.076, "HSE06+D3(BJ)": -0.053, "rev-vdW-DF2": -0.055, "RPBE+D3(0)": -0.049}], "agreement": {"margin": 0.02, "all methods": {"on_each_member's_sign": {"agree": 2, "disagree": 0}, "on_each_pair's_order": {"agree": 0, "disagree": 0, "too_close_to_tell": 1}}, "HSE06+D3(BJ) against r²SCAN+rVV10": {"on_each_member's_sign": {"agree": 2, "disagree": 0}, "on_each_pair's_order": {"agree": 0, "disagree": 0, "too_close_to_tell": 1}, "mean_difference": 0.0235, "mean_absolute_difference_as_percent_of_the_mean_size": 29.2, "mean_absolute_difference_in_changes_between_members_as_percent_of_their_mean_size": null}, "rev-vdW-DF2 against r²SCAN+rVV10": {"on_each_member's_sign": {"agree": 2, "disagree": 0}, "on_each_pair's_order": {"agree": 0, "disagree": 0, "too_close_to_tell": 1}, "mean_difference": 0.0215, "mean_absolute_difference_as_percent_of_the_mean_size": 26.7, "mean_absolute_difference_in_changes_between_members_as_percent_of_their_mean_size": null}, "RPBE+D3(0) against r²SCAN+rVV10": {"on_each_member's_sign": {"agree": 2, "disagree": 0}, "on_each_pair's_order": {"agree": 0, "disagree": 0, "too_close_to_tell": 1}, "mean_difference": 0.027, "mean_absolute_difference_as_percent_of_the_mean_size": 33.5, "mean_absolute_difference_in_changes_between_members_as_percent_of_their_mean_size": null}}}]}